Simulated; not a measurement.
{"step": "Ru(Me-amd)2(CO)2* → Ru(CH3NC(CH3)NCH2)(Me-amd)(CO)2* + H*", "abbreviations": {"Me-amd": "N,N'-dimethylacetamidinate, C4H9N2"}, "face": "CsCl-type RuSi(110)", "about": "Part of a network of reactions for the thermal atomic layer deposition of RuSi on itself. The slab was cut from the crystal at rev-vdW-DF2's lattice (a = 2.931 Å), and is 6.3 Å thick, with its lowest 50% of atoms held and Ru and Si outermost. In rev-vdW-DF2 it had the lowest surface energy of 8 endings of 5 low-index faces that aren't polar, each in its smallest cell, at chemical potentials midway between those of the film's equilibria with its two neighbouring solids. In rev-vdW-DF2's tests of this slab with Cl, CO and an adatom, a finer k-mesh than the energies' moved an energy of adsorption by up to 0.03 eV (1.5%), a wider cell (where the site was the same) by 0.02 eV (1.1%), and more held layers by 0.04 eV (2.2%), where the percentages are of those energies' mean size. The film is taken to be this form of the crystal, though it may grow in another, or be amorphous.", "method": "Plane-wave PAW DFT in our DFT code. rev-vdW-DF2 made the structures and vibrations, from starts that learned potentials proposed, and r²SCAN+rVV10, optB88-vdW and RPBE are single points on those structures. optB88-vdW is close kin to rev-vdW-DF2, so their agreement shows little, and RPBE has no dispersion, so it binds large fragments too weakly. A star marks what is adsorbed. Each fragment is alone in its cell on a clean face, where a film that grows is crowded and rough. Energies are electronic, with no zero-point energy unless they say so. The slab is Ru56Si56, with its lowest 56 atoms held, in a cell of 1.70 nm² by 27.5 Å, with a dipole correction. Its k-mesh is 2×2 shifted for structures and 3×3 for energies, which are extrapolated from a Gaussian smearing of 0.2 eV. Each energy had a search for lower electronic states. rev-vdW-DF2's also tested for a magnet, and the other methods have spin only where it found one. Wavenumbers are with the slab held still, so by the reduced mass the stretch of a bond to one of its atoms is too low, by up to about half where that atom is much the lighter. Reactants and products are each at their lowest found, and apart, from runs that aren't among those timed here. For a metal complex that any cycle doses, a whole silane, H2, O2, O3 and N2O, that is only among the forms in which it lands from the gas. Free molecules and solids were relaxed in rev-vdW-DF2 too, in cells and meshes of their own, and each method has one cutoff for them and the slab. Atoms count as bonded within 1.22 times the sum of their covalent radii plus 0.1 Å, and hollows of different stacking aren't told apart.", "search": "The learned potential PET-MAD began 18 scans and 40 guesses with the bonds half made, and refined the lowest, which it also tried at 24 other places. Another learned potential climbed from 32 copies of the lowest tops. A second search began from a low pose of Ru(Me-amd)2(CO)2* that DFT had relaxed. DFT tried 6 of the lowest paths, and a lower one may exist. Moves between sites and conformers are taken to be faster than the step. One calculator jumped between all these structures, which is the likely cause of any warning on its trajectory's energy.", "known_errors": ["Against 15 barriers of small molecules on Ru, Rh, Ir and NiAl, derived from measurements (three are those of functionals that match molecular beams, one of them RPBE), the mean absolute error was 0.41 eV (46% of the mean size) in rev-vdW-DF2, 0.50 (55%) in r²SCAN+rVV10, 0.35 (39%) in optB88-vdW and 0.16 (18%) in RPBE. On average rev-vdW-DF2 put the 7 from the gas 0.56 eV (77%) too low, the 5 splittings on the surface 0.29 eV (31%) too low and the 3 recombinations 0.28 eV (22%) too high. In rev-vdW-DF2, 29 differences between them of over 0.2 eV (0.87 on average) were 58% off, and 86% had the right sign. So rev-vdW-DF2 missed our pass mark (0.2 eV and 25%, with differences under 50% off and 85% right in sign). RPBE met it. Trends between faces are barely tested. No measured case had a halogen, a precursor or a large ligand, or was on Mo or a silicide.", "In all 26 whole reactions that were checked against tabulated enthalpies (of metal halides, carbonyls and RuO₄), all four methods put the way from the gaseous precursor to the film too far uphill, by a mean 1.6 to 1.9 eV a molecule (47% to 57% of the mean size). Their spread doesn't show this error, and how it's shared among the steps is unknown.", "A random 162 steps were searched again on PET-MAD alone, about three times as hard and from another seed. In rev-vdW-DF2 its top was over 0.1 eV lower (about 14% of a typical barrier) in 24, and that much higher in 11. Only 10 of the lower ones were converged saddles that lead to the products, and those were at most 0.5 eV lower.", "As a test of the program alone, VASP made r²SCAN+rVV10 single points on the same structures for 1099 steps of smaller fragments without spin. Its barriers differed from our DFT code's by a mean 0.004 eV (0.6% of their mean size), and by at most 0.03."], "outcome": "The top is a saddle that was converged on DFT's forces, with a negative curvature along its mode. DFT relaxations from its two sides gave the structures before and after it. Those could stop at 0.05 eV/Å, so either may be a shelf and no true minimum.", "top_above_the_reactants_eV": {"rev-vdW-DF2": 1.01, "r²SCAN+rVV10": 1.07, "optB88-vdW": 1.05, "RPBE": 1.31, "range": "0.30 eV, 27% of their mean size (0.06 eV without RPBE)"}, "top_above_the_free_molecule_eV": {"rev-vdW-DF2": -0.28, "r²SCAN+rVV10": -0.45, "optB88-vdW": -0.33, "RPBE": 2.53, "range": "2.98 eV, 332% of their mean size (0.17 eV without RPBE)", "signs": "differ, but only by RPBE's"}, "reaction_energy_eV": {"rev-vdW-DF2": -1.45, "r²SCAN+rVV10": -1.49, "optB88-vdW": -1.35, "RPBE": -0.57, "range": "0.92 eV, 76% of their mean size (0.14 eV without RPBE)", "signs": "agree"}, "rates": {"about": "By transition-state theory, at kT/h over the highest in free energy of the top and the two sides, with no tunnelling, diffusion or count of equivalent paths. Where two fragments meet, a constant is per site, and is to be multiplied by both coverages. The adsorbate's atoms vibrate harmonically on a rigid slab, with imaginary modes and those under 50 cm⁻¹ raised to that, which understates the entropy of what is loosely bound.", "°C": [200, 300, 400], "forward": {"rev-vdW-DF2_zero_point_change_to_the_top_eV": -0.21, "rev-vdW-DF2_prefactor_over_the_top_at_300_°C_per_s": "3.9e+11", "log10_rate_constant_per_s": {"rev-vdW-DF2": [3.0, 4.5, 5.6], "r²SCAN+rVV10": [2.5, 4.1, 5.2], "optB88-vdW": [2.6, 4.2, 5.3], "RPBE": [-0.2, 1.9, 3.3], "range": [3.2, 2.6, 2.3], "range_without_RPBE": [0.5, 0.4, 0.4]}}, "backward": {"rev-vdW-DF2_zero_point_change_to_the_top_eV": -0.07, "rev-vdW-DF2_prefactor_over_the_top_at_300_°C_per_s": "8.4e+13", "log10_rate_constant_per_s": {"rev-vdW-DF2": [-11.6, -7.1, -3.9], "r²SCAN+rVV10": [-12.6, -8.0, -4.7], "optB88-vdW": [-11.0, -6.6, -3.5], "RPBE": [-5.5, -2.1, 0.3], "range": [7.1, 5.9, 5.0], "range_without_RPBE": [1.6, 1.4, 1.2]}}, "from_the_gas": {"about": "Of an ideal gas that is trapped at every collision, and then either leaves or takes this step, on 15 sites a nm².", "collisions_per_site_and_s_at_10_Pa": [4500.0, 4100.0, 3700.0], "log10_chance_per_collision": {"rev-vdW-DF2": [-6.1, -6.8, -7.3], "r²SCAN+rVV10": [-4.3, -5.3, -6.0], "optB88-vdW": [-5.5, -6.4, -6.9], "RPBE": [-36.0, -31.5, -28.3], "range": [31.7, 26.2, 22.3], "range_without_RPBE": [1.8, 1.5, 1.3]}}}, "in_rev-vdW-DF2": {"apart": {"Ru(Me-amd)2(CO)2*": "Ru to 1 Ru; N to 1 Ru; C to 1 Ru", "Ru(CH3NC(CH3)NCH2)(Me-amd)(CO)2*": "Ru to 2 Ru and 1 Si; C to 1 Ru (×3); N to 1 Si; N to 1 Ru (×2)", "H*": "H to 1 Ru"}, "along_the_path": {"before": {"eV_against_the_top_on_the_structures_mesh": -0.77, "parting_C28–H30_Å": 1.1, "bonded": "Ru to 1 Ru; N to 1 Ru; C to 1 Ru; O to 1 Si"}, "top": {"eV_against_the_top_on_the_structures_mesh": 0.0, "parting_C28–H30_Å": 1.75, "bonded": "H to 1 Ru (×2); N to 1 Ru; C to 1 Ru; C to 1 Ru and 1 Si; O to 1 Si"}, "after": {"eV_against_the_top_on_the_structures_mesh": -0.12, "parting_C28–H30_Å": 2.32, "bonded": "H to 1 Ru; N to 1 Ru; C to 1 Ru; H to 1 Ru and 1 Si; C to 1 Ru and 1 Si; O to 1 Si"}}, "at_the_top": {"bonds_to_the_slab_Å": {"H5–Ru(s)": [1.99], "N27–Ru(s)": [2.21], "C28–Ru(s)": [2.36], "H30–Ru(s)": [1.65], "C32–Ru(s)": [2.04], "C32–Si(s)": [2.42], "O33–Si(s)": [1.83]}, "own_bonds_Å": {"C2–H5": 1.17, "Ru1–N6": 2.11, "C2–N6": 1.4, "N6–C7": 1.35, "C7–C8": 1.5, "Ru1–N12": 2.27, "C7–N12": 1.31, "N12–C13": 1.44, "Ru1–N21": 2.09, "C17–N21": 1.46, "N21–C22": 1.31, "C22–C23": 1.51, "C22–N27": 1.37, "N27–C28": 1.4, "Ru1–C32": 1.9, "C32–O33": 1.31, "Ru1–C34": 1.8, "C34–O35": 1.17}, "bader_charge_e": -0.91, "bader_charges_e": {"Ru1": 1.05, "C2": 0.41, "N6": -1.13, "C7": 1.02, "C8": 0.0, "N12": -1.15, "C13": 0.37, "C17": 0.33, "N21": -1.1, "C22": 0.99, "C23": 0.0, "N27": -1.08, "C28": 0.28, "C32": 0.34, "O33": -1.3, "C34": 0.94, "O35": -1.12}, "work_function_eV": {"clean": 5.13, "with_it": 4.39}, "d_band_centre_of_the_bonded_atoms_when_clean_eV": -1.32, "largest_move_of_a_slab_atom_Å": 0.48, "wavenumbers_cm-1": "619i 38 47 55 67 78 84 91 98 110 111 122 135 138 160 166 178 185 197 202 227 235 256 265 288 321 326 331 342 359 378 413 438 467 473 477 530 533 545 549 552 561 580 588 618 744 749 790 815 949 968 985 990 1005 1009 1060 1070 1078 1082 1102 1123 1128 1162 1173 1210 1227 1260 1309 1318 1344 1346 1376 1390 1407 1409 1421 1422 1423 1426 1428 1444 1447 1451 1464 1523 1560 1854 1950 2159 2877 2916 2926 2927 2933 2933 2963 2976 2984 2985 3005 3021 3026 3051 3055 3057", "structure_Å": "Ru1 0.00 0.00 3.03; C2 -2.89 1.60 2.85; H3 -3.47 2.24 3.53; H4 -3.41 0.64 2.69; H5 -2.98 2.16 1.82; N6 -1.55 1.42 3.22; C7 -0.80 2.43 3.71; C8 -1.36 3.81 3.93; H9 -1.81 4.18 3.00; H10 -2.14 3.81 4.70; H11 -0.57 4.51 4.22; N12 0.43 2.04 3.92; C13 1.42 2.88 4.55; H14 2.34 2.30 4.71; H15 1.68 3.76 3.94; H16 1.08 3.24 5.54; C17 2.17 -2.08 3.87; H18 2.42 -1.90 4.93; H19 1.26 -2.69 3.82; H20 2.99 -2.64 3.40; N21 1.92 -0.81 3.17; C22 2.93 -0.03 2.86; C23 4.32 -0.37 3.33; H24 4.58 -1.38 2.99; H25 4.37 -0.36 4.43; H26 5.08 0.31 2.93; N27 2.66 1.07 2.09; C28 3.52 2.17 2.18; H29 3.00 3.13 2.20; H30 5.04 2.00 1.33; H31 4.24 2.14 3.01; C32 -0.45 -1.49 1.94; O33 -0.55 -2.77 2.19; C34 -0.55 -0.82 4.54; O35 -0.94 -1.37 5.48; Ru(s) -2.94 2.56 -0.13; Ru(s) 1.98 0.86 0.00; Ru(s) 4.27 2.57 -0.02; Si(s) -0.53 -3.41 0.47; Ru(s) -0.54 -0.84 0.01"}}, "notes": ["Ru(Me-amd)2(CO)2* is taken as it lands from the gas, with no full bond from its Ru to the slab. A form with one may be much lower, and may be the one in which it lands on another face.", "Whatever has over nine atoms other than H is in a wider cell than the rest. Each energy is taken against its own cell's clean slab.", "In RPBE the reactant lies above the free molecule at this structure, so that method's rates here mean little."], "run_times": ["a search for a fragment's poses with the learned potential PET-MAD (147 atoms): 1,871 s on 16 vCPUs (AMD EPYC).", "a search for a step's saddles with the learned potential PET-MAD, 2 runs (147 atoms): 1,982 to 2,567 s each on 16 vCPUs (AMD EPYC, Intel Xeon).", "rev-vdW-DF2 search for a saddle and its ends in our DFT code, with the learned potential PET-MAD choosing the steps, 3 runs (147 atoms): 725 to 7,965 s each on 16 vCPUs (Intel Xeon).", "rev-vdW-DF2 relaxation of a slab in our DFT code (112 atoms): 51 s on 16 vCPUs (AMD EPYC).", "rev-vdW-DF2 single point on a slab in our DFT code, with a search for lower electronic states, 3 runs (112 to 147 atoms): 35 to 604 s each on 16 vCPUs (AMD EPYC).", "r²SCAN+rVV10 single point on a slab in our DFT code, with a search for lower electronic states, 2 runs (112 to 147 atoms): 280 to 599 s each on 16 vCPUs (AMD EPYC, Intel Xeon).", "optB88-vdW single point on a slab in our DFT code, with a search for lower electronic states, 2 runs (112 to 147 atoms): 97 to 117 s each on 16 vCPUs (AMD EPYC, Intel Xeon).", "RPBE single point on a slab in our DFT code, with a search for lower electronic states, 2 runs (112 to 147 atoms): 56 to 206 s each on 16 vCPUs (AMD EPYC, Intel Xeon).", "searches for saddles and their ends with a learned potential, and not DFT (147 atoms): 26 s on one shared H100.", "rev-vdW-DF2 force constants of an adsorbate by finite differences in our DFT code, 6 runs (147 atoms): 1,477 to 3,583 s each on 16 vCPUs (AMD EPYC, Intel Xeon)."]}